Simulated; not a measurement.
{"formula": "LaOCl", "space_group": "P4/nmm", "property": "the band gap in LAK, TASK, mTASK or HLE17, semilocal stand-ins for a hybrid", "method": {"name": "a meta-GGA made for gaps, starting from the crystal as relaxed in r²SCAN", "program": "VASP 6.6.1", "settings": {"functional": "LAK"}, "run_in": "LAK", "in_general": "Each meta-GGA is self-consistent on the ground state's structure and magnetic order, without spin–orbit coupling. Against measured gaps, our mean signed errors for s–p semiconductors and for insulators over 4.5 eV were: TASK +0.1 and −0.5 eV, mTASK +0.4 and +0.5, LAK −0.2 and −2.4, HLE17 −0.3 and −1.7, and r²SCAN −0.6 and −2.5. All were low for oxides with empty d shells, and TASK averaged −0.7 in oxides and fluorides. VASP gives the levels, and our own scripts find the band edges. Any check in GPAW calls Libxc through a wrapper of our own for LAK and HLE17, and makes some of its PAW files afresh."}, "values": {"band_gap_in_LAK_in_eV": 4.74, "excess_of_the_least_direct_gap_over_the_band_gap_in_LAK_in_eV": 0.02}, "structure": {"origin_choice": 2, "cell": {"a": 4.119, "c": 6.947}, "sites": [["La", "2c", 0.25, 0.25, 0.1744], ["O", "2a", 0.75, 0.25, 0], ["Cl", "2c", 0.25, 0.25, 0.6317]], "relaxed_in": "r²SCAN", "starting_structure": "a measured one from the Crystallography Open Database"}, "notes_on_the_results": {"notes": ["Band gap in LAK, by VASP, on the structure that r²SCAN gave: 4.74 eV, indirect, from a point near k = (0.23, 0, 0.5) to Γ. The least direct gap is 4.77 eV, at Γ. Here k is in the reciprocal axes of the conventional cell.", "Band gap in r²SCAN itself, by our DFT code in the ground state: 4.56 eV, direct, at Γ."]}, "run_times": {"this_calculation": ["VASP, LAK ground state and band-edge search (6 atoms, 72 k-points): 2.5 min on 16 vCPUs (AMD EPYC)."]}}